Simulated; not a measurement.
{"formula": "Sc5Ni4Cu", "space_group": "P4/mmm", "property": "relaxed structure and formation energy", "method": {"name": "r²SCAN", "program": "dft", "known_error": "On alloys and other crystals with few anions or none in our tests, it missed measured formation enthalpies by 0.05 eV per atom and volumes by 1.5% on average. Its competing phases and elements may have used any of our builds. Put on one zero, their energies agreed within 0.13 meV per atom in nine of ten, but about one magnetic run in fifty ended in another state."}, "notes": ["A learned potential took the relaxation's first steps, and DFT finished it. No distortion of lower symmetry was looked for, except any that an order of spins or orbitals brings, so the crystal may be unstable against one.", "The hull is built from a list of measured and predicted phases of these elements, in the same method. Most of those were relaxed by a learned potential and then loosely by DFT, which in a few left the potential's cell as it was.", "In our tests the cohesive energies of 22 transition metals missed by 0.4 eV per atom on average, and a compound carries its elements' errors in proportion.", "The states at the Fermi level are averaged over about 0.1 eV.", "A label such as Sc1 counts that element's sites, in the structure's order.", "The formation energy is relative to hcp Sc (ferromagnetic in r²SCAN, unlike the real metal; the moments lower that metal by about 40 meV per Sc atom), ferromagnetic fcc Ni and fcc Cu.", "Our list of phases has no other structure of this formula, so none was compared."], "structure": {"cell": {"a": 3.168, "c": 15.792}, "sites": [["Sc", "1a", 0, 0, 0], ["Sc", "2g", 0, 0, 0.1972], ["Sc", "2g", 0, 0, 0.3945], ["Ni", "2h", 0.5, 0.5, 0.0982], ["Ni", "2h", 0.5, 0.5, 0.2956], ["Cu", "1d", 0.5, 0.5, 0.5]], "relaxed_in": "r²SCAN", "before_relaxation": {"source": "a calculated one from the Alexandria database", "space_group": "P4/mmm", "cell": {"a": 3.17, "c": 16.102}, "sites": [["Sc", "1a", 0, 0, 0], ["Sc", "2g", 0, 0, 0.198], ["Sc", "2g", 0, 0, 0.3958], ["Ni", "2h", 0.5, 0.5, 0.0991], ["Ni", "2h", 0.5, 0.5, 0.297], ["Cu", "1d", 0.5, 0.5, 0.5]]}}, "values": {"formation_energy_eV_per_atom": -0.427, "energy_above_hull_meV_per_atom": 1, "cohesive_energy_eV_per_atom": 4.69, "band_gap_eV": 0.0, "states_at_fermi_level_per_eV_per_atom": 0.69, "unenhanced_sommerfeld_coefficient_mJ_per_K2_per_mol_of_atoms": 1.64, "density_g_per_cm3": 5.48, "volume_Å3_per_atom": 15.85, "magnetic_order": "none", "dimensions_of_bonding": 3, "is_polar": false, "nearest_neighbours_Å": {"Sc–Ni": 2.72, "Sc–Cu": 2.79}, "neighbours": {"Sc1": "8 Ni at 2.72 Å and 6 Sc (2 at 3.11 and 4 at 3.17 Å)", "Sc2": "8 Ni at 2.73 Å and 6 Sc (1 at 3.11, 1 at 3.12 and 4 at 3.17 Å)", "Sc3": "4 Ni at 2.73 Å, 4 Cu at 2.79 Å and 6 Sc (1 at 3.12, 4 at 3.17 and 1 at 3.33 Å)", "Ni1": "8 Sc (4 at 2.72 and 4 at 2.73 Å) and 6 Ni (1 at 3.10, 1 at 3.12 and 4 at 3.17 Å)", "Ni2": "8 Sc at 2.73 Å, 5 Ni (1 at 3.12 and 4 at 3.17 Å) and 1 Cu at 3.23 Å", "Cu": "8 Sc at 2.79 Å, 4 Cu at 3.17 Å and 2 Ni at 3.23 Å"}, "lowest_mixture_of_other_formulas": [{"formula": "Sc3Ni2Cu", "space_group": "P4/mmm", "share_of_atoms": 0.6, "formation_energy_eV_per_atom": -0.402, "structure_is_from": "Alexandria"}, {"formula": "ScNi", "space_group": "Pm-3m", "share_of_atoms": 0.4, "formation_energy_eV_per_atom": -0.466, "structure_is_from": "the Materials Project"}], "energy_above_that_mixture_meV_per_atom": 1}, "notes_on_the_results": {"notes": ["The relaxed crystal is itself among the listed phases, one from Alexandria.", "No lower state came from starting with parallel or opposed spins."]}, "run_times": {"relaxation_and_ground_state": ["The learned potential PET-OMat, first guess at the structure, which DFT may not use (10 atoms): 9 s on 4 vCPUs (Intel Xeon).", "r²SCAN single point, 9 runs (10 atoms): from 13 s (256 k-points, light settings) to 31 s (256 k-points, spin-polarised, light settings) on 4 vCPUs (AMD EPYC), summing to 3.2 min.", "r²SCAN single point, 2 runs (20 atoms, 128 k-points, spin-polarised, light settings): 14 to 16 s each on 16 vCPUs (AMD EPYC).", "r²SCAN relaxation, 2 runs (10 atoms): 11 s (288 k-points, 6 steps) and 14 s (576 k-points, 4 steps) on 16 vCPUs (AMD EPYC).", "r²SCAN single point with band energies (10 atoms, 288 k-points, bands at 162 k-points): 12 s on 16 vCPUs (AMD EPYC).", "Together these used 31 vCPU-minutes."]}}